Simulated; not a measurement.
{"formula": "Cd2UTcO8", "space_group": "Cmmm", "property": "band gap", "method": {"name": "HSE06, without phonons or spin–orbit coupling", "program": "dft", "known_error": "In our one test on a magnet of a 4d or 5d metal HSE06's gap was about 2 eV wider than the measured one, and in 44 magnetic insulators of 3d metals it missed by 0.7 eV on average."}, "notes": ["Whether the gap is direct is judged in the zone of the magnetic cell, which is twice as large as the crystal's primitive cell and folds its bands.", "Spin–orbit coupling, which is left out, may narrow this gap, as it does those of UO₃'s forms by 0.4 to 1.0 eV (Wei et al., 2025).", "Without it, HSE06's gaps for four of those are 0.3 to 1.3 eV wider than the measured ones.", "An atomic sphere holds only a third to three quarters of a 4d or 5d ion's spin.", "The remaining notes are on the crystal's structure and ground state.", "r²SCAN can choose the wrong magnetic order, or give one to a crystal that really has none."], "values": {"band_gap_eV": 1.83, "gap_type": "indirect", "least_direct_gap_eV": 1.99, "band_gap_with_spin_orbit_eV": null, "sizes_of_the_largest_moments_within_atomic_spheres_μB": {"Tc": 0.5}}, "structure": {"cell": {"a": 6.899, "b": 7.086, "c": 6.542}, "sites": [["Cd", "4k", 0, 0, 0.2602], ["U", "2b", 0.5, 0, 0], ["Tc", "2c", 0.5, 0, 0.5], ["O", "4g", 0.2173, 0, 0], ["O", "4h", 0.2387, 0, 0.5], ["O", "8n", 0, 0.3197, 0.2674]], "relaxed_in": "r²SCAN", "starting_structure": "a calculated one from the Alexandria database"}, "ground_state": {"method": "r²SCAN", "program": "dft", "energy_above_hull_meV_per_atom": 51, "band_gap_eV": 0.7, "band_gap_with_spin_orbit_eV": 0.71, "magnetic_order": "antiferromagnetic"}, "notes_on_the_results": {"notes": ["HSE06 with spin–orbit coupling isn't set up here for magnets. The change that the coupling makes in r²SCAN would leave a gap of 1.84 eV, but what it does to this partly filled shell there needn't hold in HSE06."]}, "run_times": {"this_property": ["HSE06 single point with band energies (24 atoms, 30 k-points, bands at 7 k-points, spin-polarised): 8.7 min on 16 vCPUs (Intel Xeon)."]}}